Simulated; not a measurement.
{"formula": "Bi2O3", "space_group": "P2_1/c", "property": "the elastic constants, and the bulk, shear and Young's moduli, in a hybrid", "method": {"name": "small strains in a hybrid, starting from the crystal as relaxed in HSEsol", "program": "dft", "run_in": "HSEsol", "as_run": ["The DFT code strained the relaxed crystal in HSEsol. Its stresses are corrected for a coarse k-mesh by runs of r²SCAN."], "by_quantity": ["bulk modulus: HSEsol, Hill's mean"], "in_general": "The crystal is strained slightly along each independent direction, in the hybrid that relaxed it and its own magnetic order. Each cell's atoms are relaxed on a coarse k-mesh, and r²SCAN's change of stress on a fine one corrects for that, except in a magnetic or correlated insulator, or where a strain nearly closes r²SCAN's gap. The moduli are Hill's means at 0 K. The DFT code relaxes the crystal and each strained cell's atoms, and gives the stresses. Our own scripts combine them and fit the constants."}, "notes": ["The DFT code strained the relaxed crystal in HSEsol. Its stresses are corrected for a coarse k-mesh by runs of r²SCAN."], "structure": {"cell": {"a": 5.796, "b": 8.15, "c": 7.434, "beta": 112.9}, "sites": [["Bi", "4e", 0.0229, 0.182, 0.3619], ["Bi", "4e", 0.4577, 0.5418, 0.7229], ["O", "4e", 0.2324, 0.5277, 0.9918], ["O", "4e", 0.265, 0.5472, 0.3727], ["O", "4e", 0.2769, 0.1954, 0.2089]], "relaxed_in": "HSEsol", "starting_structure": "a measured one from the Crystallography Open Database"}, "values": {"bulk_modulus_in_GPa": 57, "shear_modulus_in_GPa": 33, "Young's_modulus_in_GPa": 82}, "notes_on_the_results": {"notes": ["Elastic constants in GPa (atoms relaxed under strains of about 1%, x along a and y in the plane of a and b): C₁₁ = 118, C₁₂ = 50.4, C₁₃ = 50.6, C₂₂ = 62.9, C₂₃ = 22.3, C₃₃ = 143, C₄₄ = 25.3, C₅₅ = 38.9, C₆₆ = 49.1, C₁₅ = 12.9, C₂₅ = 4.0, C₃₅ = 12.6, C₄₆ = 7.4.", "A polycrystal, by Hill's mean: bulk modulus 57.5 GPa, shear modulus 32.6 GPa, Young's modulus 82.2 GPa, Poisson's ratio 0.26.", "Held at the hybrid's lattice and not its own, and with its atoms relaxed, r²SCAN gives a bulk modulus of 71.2 GPa and a shear modulus of 33.7 GPa."]}, "run_times": {"this_calculation": ["r²SCAN relaxation in a fixed cell for the elastic constants, 9 runs (20 atoms, 60 k-points): from 32 s to 1.8 min (both of those: 7 steps) on 16 vCPUs, summing to 8.3 min.", "HSEsol relaxation in a fixed cell for the elastic constants, 8 runs (20 atoms, 24 k-points): from 4.0 min (4 steps) to 7.2 min (6 steps) on 16 vCPUs, summing to 47 min.", "r²SCAN single point for the elastic constants, 12 runs (20 atoms): from 6 s (24 k-points) to 14 s (60 k-points) on 4 vCPUs (AMD EPYC), summing to 1.9 min.", "r²SCAN single point for the elastic constants, 4 runs (20 atoms, 60 k-points): 5 to 8 s each on 16 vCPUs, summing to 25 s.", "Together these used 15 vCPU-hours."]}}